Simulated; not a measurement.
{"formula": "Ti3Pt7", "space_group": "C2/m", "property": "optical response and colour of a metal", "method": {"name": "r²SCAN", "program": "dft", "known_error": "In our tests on 21 metals, its reflectance near 633 nm missed the measured one by 4 percentage points in the median, but by 19 to 28 in copper, TiN and AuAl₂, and in an earlier test by 38 in VN."}, "notes": ["The spectrum is that of independent particles, without local fields or spin–orbit coupling. The free electrons' damping isn't calculated, but taken as 0.1 eV. The transitions between bands are smeared by 0.1 eV, and their lifetimes, which would smooth peaks and dips, are left out.", "A reflectance is a flat surface's at normal incidence, and the colour is that of its mirror reflection in daylight. They and ε are means over polarisations. The film is free-standing and has that mean ε, and the sunlight is AM1.5G. The sphere is far smaller than the wavelength, and a value for a range is a mean over photon energy.", "The lowest plasmon is taken as the first energy at which ε₁ rises through zero with an ε₂ under 2, or under 5 if that zero is sharp."], "values": {"unscreened_plasma_energy_of_free_electrons_eV": 2.26, "least_unscreened_plasma_energy_over_polarisations_eV": 1.43, "polarisation_of_plasmon_and_onset": "in the direction in which the crystal conducts best", "lowest_plasmon_eV": null, "interband_onset_eV": null, "reflectance_percent": {"450 nm": 60, "550 nm": 59, "633 nm": 57, "650 nm": 57}, "permittivity_at_633_nm": {"ε1": 16, "ε2": 33}, "interband_ε2": {"0.5 eV": 44, "0.75 eV": 45, "1 eV": 43, "1.25 eV": 39, "1.5 eV": 31, "2 eV": 33, "3 eV": 30, "5 eV": 8.5}, "colour_CIELAB": {"L*": 81, "a*": -1, "b*": -1, "C*": 1}, "sunlight_absorbed_by_an_opaque_piece_percent": 41, "daylight_through_a_10_nm_film_percent": 11, "width_of_hyperbolic_range_eV": 0.0, "absorption_of_a_small_sphere_in_water_um2_per_um3": {"400 to 700 nm": 7.3, "700 to 1350 nm": 3.1}, "mean_interband_ε2_from_800_to_2500_nm": 41}, "structure": {"cell": {"a": 14.22, "b": 3.942, "c": 5.531, "beta": 102.05}, "sites": [["Ti", "2a", 0, 0, 0], ["Ti", "4i", 0.1952, 0, 0.6257], ["Pt", "2c", 0, 0, 0.5], ["Pt", "4i", 0.2014, 0, 0.1224], ["Pt", "4i", 0.395, 0, 0.6866], ["Pt", "4i", 0.4034, 0, 0.1951]], "relaxed_in": "r²SCAN", "starting_structure": "a calculated one from the Alexandria database"}, "ground_state": {"method": "r²SCAN", "program": "dft", "energy_above_hull_meV_per_atom": 16, "magnetic_order": "none"}, "notes_on_the_results": {"notes": ["The free electrons' plasma energy is 2.26 eV (2.8 along c, 2.3 along b and 1.4 perpendicular to the bc plane). The plasmon is given for light polarised in the direction in which the crystal conducts best. That polarisation's ε₁ first rises through zero at 0.44 eV, but with an ε₂ of 59 that is too damped to count as a plasmon. That polarisation has no plasmon up to 24 eV.", "Up to 8 eV, the mean ε₂ of the transitions between bands has a local peak of 35 at 2.4 eV. For light polarised in the direction in which the crystal conducts best, the ε₂ of the transitions between bands is already over 1 at 0.3 eV, the lowest energy that is looked at, so no onset is given.", "The absorption of a small sphere of it in water has no strong, clear peak between 0.5 and 5 eV, but rises to 60 μm² per μm³ by 5 eV. The sphere's plasmon needs ε₁ near −3.5 and a small ε₂.", "From 2.70 eV to 3.04 eV, ε₁ is negative for one polarisation and positive for another, and that is the widest of several such stretches. But to count as hyperbolic it has to be larger in size than ε₂ in both, and no such range is 0.05 eV wide. Within that stretch it comes nearest at 2.84 eV, where ε is −1.7 + 29i along b and 2.4 + 30i at 10° from c."]}, "run_times": {"this_property": ["r²SCAN single point with independent-particle optics (10 atoms, 392 k-points, 196-point k-mesh for the optics, 180 bands, k·p interpolation between the k-points): 4.4 min on 4 vCPUs (AMD EPYC)."]}}